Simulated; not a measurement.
{"material": "amorphous Si₅₂H₂₅C₂₃ at 2.187 g/cm³", "nominal_atomic_percent": {"C": 23.0, "H": 25.0, "Si": 52.0}, "how_its_cells_were_made": "Learned potentials (NEPs) cooled 6 melts of about 120 atoms (starting temperature 2800 to 3100 K) at 6.1 to 27 K/ps, at the stated density. Of several coolings of each, the amorphous one of lowest energy was annealed by the learned potential PET-MAD. The amorphous ones were 1 from NEP89 and 5 from the NEP fitted to PBEsol. VASP, in r²SCAN+rVV10 without spin, then relaxed each glass's atoms at 0 K. Springs hindered gas molecules from forming while it was hot. The density is an input. So fast a quench leaves far more dangling bonds than a real film has, and the composition may really crystallise or unmix.", "remarks": ["Some of these results are doubtful; see the notes after them."], "cell": "Number 6 of 6. One cell's values scatter about the glass's.", "atoms_in_the_cell": {"C": 28, "H": 30, "Si": 63}, "structure": {"method": "A learned potential's quench, last relaxed in r²SCAN+rVV10 by our DFT code.", "cubic_cell_side_angstrom": 11.749, "positions_angstrom": {"C": [[2.17, 0.29, 7.07], [7.26, 0.48, 7.63], [9.63, 11.12, 5.89], [2.36, 1.96, 4.56], [7.15, 0.29, 10.83], [8.46, 3.26, 3.5], [7.42, 9.52, 6.24], [4.08, 11.26, 4.61], [8.15, 10.04, 3.25], [5.17, 2.45, 3.33], [7.83, 0.92, 1.61], [4.69, 10.82, 7.83], [2.41, 3.22, 7.45], [10.95, 9.11, 2.9], [11.63, 1.94, 5.7], [0.89, 11.02, 4.66], [10.13, 0.57, 3.36], [5.07, 1.96, 9.3], [7.07, 0.62, 4.57], [5.14, 4.67, 7.7], [9.64, 8.47, 10.35], [6.97, 9.35, 9.16], [9.86, 10.77, 0.68], [10.11, 7.5, 0.97], [5.42, 11.54, 1.87], [7.29, 9.46, 0.55], [4.77, 1.81, 6.33], [2.44, 0.03, 2.09]], "H": [[4.58, 4.04, 11.04], [6.27, 4.84, 4.1], [2.08, 5.62, 3.62], [7.6, 4.54, 9.07], [2.23, 9.76, 8.57], [2.38, 7.76, 11.43], [1.89, 3.58, 10.2], [7.83, 2.5, 9.39], [3.25, 2.0, 11.33], [9.71, 1.47, 11.18], [4.36, 4.54, 1.73], [10.03, 3.05, 9.71], [0.07, 10.22, 7.13], [3.94, 4.17, 5.07], [8.87, 3.57, 0.69], [1.74, 9.31, 2.81], [0.39, 9.33, 9.15], [0.3, 6.53, 9.48], [2.59, 9.03, 4.63], [7.24, 2.86, 6.24], [2.77, 2.72, 1.8], [2.17, 9.36, 6.48], [2.14, 5.98, 1.24], [3.34, 6.72, 10.08], [6.58, 4.2, 1.8], [0.97, 5.6, 7.6], [0.83, 8.24, 4.85], [6.51, 5.12, 11.41], [10.31, 4.88, 2.1], [4.69, 6.52, 4.09]], "Si": [[9.29, 9.43, 6.8], [10.71, 6.02, 9.05], [4.03, 2.71, 4.82], [4.12, 7.32, 8.97], [7.13, 10.76, 1.89], [0.71, 2.79, 4.16], [6.4, 7.96, 1.35], [2.15, 7.47, 1.13], [3.99, 9.33, 4.31], [8.8, 0.46, 0.08], [3.96, 0.09, 6.45], [9.94, 7.49, 2.89], [2.4, 0.21, 3.92], [4.21, 10.44, 10.89], [6.52, 10.23, 10.78], [4.09, 8.54, 2.06], [6.23, 1.02, 0.65], [4.61, 2.55, 11.04], [8.07, 5.93, 6.34], [8.38, 1.37, 3.35], [7.99, 10.78, 4.94], [11.65, 10.54, 0.11], [6.76, 5.37, 8.15], [4.79, 7.37, 5.33], [11.04, 0.26, 4.96], [1.66, 1.87, 6.32], [7.76, 8.17, 3.29], [11.19, 1.86, 2.41], [1.09, 5.06, 4.59], [9.6, 3.58, 1.99], [3.78, 10.74, 1.38], [0.33, 10.73, 9.63], [10.88, 3.68, 8.65], [4.2, 3.08, 1.9], [6.52, 10.42, 7.68], [4.05, 6.02, 7.1], [7.02, 7.83, 5.46], [7.11, 6.49, 11.37], [6.4, 7.47, 9.35], [10.17, 2.73, 6.59], [6.89, 1.36, 9.28], [0.71, 9.37, 3.87], [9.86, 10.59, 2.57], [8.83, 9.42, 9.16], [3.65, 9.53, 8.8], [4.39, 3.02, 7.77], [5.43, 0.53, 3.61], [11.73, 8.47, 1.25], [10.72, 6.03, 4.68], [9.5, 6.78, 11.03], [10.08, 7.04, 6.86], [9.15, 4.24, 5.04], [1.35, 2.89, 8.99], [0.98, 0.49, 1.24], [9.15, 9.1, 0.22], [1.9, 0.57, 8.92], [6.64, 3.72, 3.21], [4.19, 0.3, 9.31], [9.95, 11.4, 9.09], [6.6, 1.51, 6.19], [9.11, 0.66, 7.22], [1.32, 10.57, 6.4], [2.02, 4.95, 6.76]]}}, "density": {"method": "It's an input.", "g_per_cm3": 2.19}, "pressure": {"method": "The static pressure at that density, in r²SCAN+rVV10 by our DFT code.", "known_error": "It was within 1.5 GPa of VASP's in 19 films. It depends on the quench, and isn't a prediction of a deposited film's stress.", "gpa": 0.2}, "thermal_conductivity": {"method": "Calculated by the harmonic theory of Allen and Feldman, in r²SCAN+rVV10 without spin, by our plane-wave PAW DFT code. That relaxed the cell's atoms again at its volume, to 0.003 eV/Å, and found its force constants by perturbation theory, at 500 eV and the k-point (¼, ¼, ¼). They were interpolated to 4×4×4 wavevectors. The long-ranged forces of the Born charges are left out in this cell, where the filled and empty levels at that k-point, which may be a defect's, lie within 0.5 eV, and the levels there are smeared by 0.05 eV. A mode's diffusivity sums its couplings to the others by the heat flux, and we gave that sum's delta function a Gaussian's standard deviation of 1.4 meV, which is four spacings of the lower half of the modes. The modes have Bose–Einstein statistics, and the structure is frozen at every temperature. Anharmonicity, the long free paths of sound waves, any electrons' heat and a film's interfaces are left out.", "known_error": "It failed its check, and can read far too low. For 17 films of silicon nitride, silicon and carbon at room temperature, it gave a median 0.7 of the measured value, and 0.4 to 1.0 for eight in ten. It told them apart no better than one constant does. Hydrogenated silicon came out at a third of the measured value, and a bulk diamond-like carbon at under a tenth. Three carbon films read 0.8 to 1.5 at room temperature, and 0.4 to 0.9 at 100 K.", "cautions": ["Some of these results are doubtful; see the notes after them."], "at_300_k_w_per_m_k": 0.662, "along_x_y_and_z_at_300_k_w_per_m_k": [0.747, 0.478, 0.76], "by_temperature_w_per_m_k": {"100 K": 0.322, "150 K": 0.46, "200 K": 0.553, "250 K": 0.617, "300 K": 0.662, "400 K": 0.716, "500 K": 0.747, "600 K": 0.765}, "notes_on_the_results": {"cautions": ["In this cell, halving or doubling the Gaussian changes the value at 100 K by 11%."]}}, "notes_on_the_results": {"remarks": ["The cells together hold free molecules, which a real film might lose: 1 CH4."]}, "run_times": ["r²SCAN+rVV10 relaxation, perturbation theory and Allen–Feldman sums in our DFT code (121 atoms): 831 s on 16 vCPUs (AMD EPYC)."]}